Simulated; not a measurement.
{"formula": "CuTiF6", "space_group": "P-1", "property": "refractive index and optical absorption", "method": {"name": "r²SCAN by independent particles, moved to HSE06's gap, without excitons, local fields, phonons or spin–orbit coupling", "program": "dft", "known_error": "We have no test on magnets, and in our tests on 54 other crystals with direct gaps over 1.2 eV, it missed the refractive index measured below the gap by 3% on average."}, "notes": ["The onsets share the error of HSE06's gap. In our tests on 44 magnetic insulators of 3d metals, HSE06 missed the measured gap, mostly an edge of absorption, by 0.7 eV on average, and was usually too wide.", "The remaining notes are on the crystal's structure and ground state.", "r²SCAN can choose the wrong magnetic order, or give one to a crystal that really has none."], "caution": "Some of these results are doubtful; see the notes after them.", "values": {"refractive_index_at_long_wavelengths": 1.56, "electronic_permittivity": 2.45, "refractive_index_at_589_nm": 1.58, "refractive_index_at_589_nm_by_polarisation": {"nearly perpendicular to the bc plane": 1.56, "at 13° from c": 1.58, "at 39° from b": 1.61}, "birefringence_at_long_wavelengths": 0.05, "birefringence_at_589_nm": 0.052, "abbe_number": 52, "onset_of_direct_absorption_at_1_per_μm_eV": 4.61, "onset_above_band_gap_eV": 0.05, "onset_of_direct_absorption_at_10_per_μm_eV": 6.18, "direct_absorption_at_589_nm_per_μm": 0, "efficiency_of_an_ideal_solar_cell_0.5_μm_thick_by_direct_absorption_percent": 0.0}, "structure": {"cell": {"a": 4.99, "b": 5.098, "c": 5.292, "alpha": 62.46, "beta": 89.75, "gamma": 61.79}, "sites": [["Cu", "1a", 0, 0, 0], ["Ti", "1f", 0.5, 0, 0.5], ["F", "2i", 0.1445, 0.1122, 0.2495], ["F", "2i", 0.2476, 0.1194, 0.7429], ["F", "2i", 0.3985, 0.4529, 0.2724]], "relaxed_in": "r²SCAN", "starting_structure": "a calculated one from the Materials Project"}, "ground_state": {"method": "r²SCAN", "program": "dft", "energy_above_hull_meV_per_atom": 0, "magnetic_order": "antiferromagnetic"}, "notes_on_the_results": {"notes": ["Every transition is moved up by 3.40 eV, which makes the least direct gap 4.57 eV, as in HSE06. That is also its band gap, to within 0.02 eV.", "The transition across r²SCAN's least direct gap is forbidden or nearly so: its Kane energy 2|p|²/m is under 0.01 eV. No transition at that point up to 3.0 eV higher has a mean Kane energy of 1 eV.", "Some polarisation reaches 1 per μm at 4.59 eV, but from 4.84 to 5.41 eV none does, and only at 5.52 eV do they all. The first polarisation lies at 33° from c and the last nearly perpendicular to the ac plane, 73° apart. In between, the strongest absorption falls back to 0.00 per μm, at 4.96 eV.", "Up to 12 eV, the mean ε₂, smoothed, has 5 peaks, of which the lowest in energy and the most prominent are 0.19 at 5.6 eV, 1.3 at 6.4 eV, 1.5 at 8.1 eV and 4.9 at 9.4 eV.", "The shift exceeds the gap that it corrects, so the strength of the absorption near the edge is uncertain. Where that absorption is strong, the index is uncertain too, even at long wavelengths. In a magnet one shift for all transitions is crude, and those within an ion's own shell, which colour many such crystals, are missing.", "A weaker band lies below the main absorption, and the onset at 1 per μm may be either's.", "The remaining notes are on the crystal's structure and ground state.", "Learned potentials relaxed some other structures of this formula and put them higher, and DFT didn't calculate them, so one may still be lower.", "Without a U, the gap in r²SCAN of a compound with moments on an open d shell can be several times too narrow."]}, "run_times": {"this_property": ["HSE06 single point with band energies (16 atoms, 40 k-points, bands at 5 k-points, spin-polarised): 52 s on 16 vCPUs (AMD EPYC).", "r²SCAN single point with independent-particle optics, 2 runs (16 atoms, 196 k-points, spin-polarised): 25 s (1 k-point for the optics, 31 empty bands) and 16 min (56 empty bands) on 16 vCPUs (AMD EPYC).", "Together these used 4.5 vCPU-hours."]}}